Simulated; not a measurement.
{"formula": "Ba5SrMg4", "space_group": "P4/mmm", "property": "Bader charges", "method": {"name": "r²SCAN, with Bader's analysis of the density", "program": "our DFT code", "known_error": "In our tests on over 100 crystals, our DFT code's and VASP's mean charges of an element differed by 0.01 e in the median, and by about 0.3 e at most, in perchlorates, where our DFT code's match a calculation with all the electrons."}, "notes": ["Sites are numbered by element in the order of the structure's list, and are given only where an element's atoms differ by 0.05 e or more.", "A Bader charge is not an oxidation state: in a salt it's usually smaller, and in an alloy it also counts how the atoms share the space.", "Our own script averages the atoms' charges, and gives any maximum of the density on a bond between two like atoms of a non-metal or metalloid to those atoms.", "Electrons between the atoms, as in an electride, count as an atom's unless the density has a maximum there."], "values": {"mean_charges_e": {"Ba": 0.85, "Sr": -0.22, "Mg": -1.0}, "charges_of_unlike_sites_e": {"Ba1": 0.9, "Ba2": 0.92, "Ba3": 0.75, "Mg1": -0.91, "Mg2": -1.1}, "mean_basin_volumes_Å3": {"Ba": 39.2, "Sr": 66.6, "Mg": 49.4}}, "structure": {"cell": {"a": 4.375, "c": 24.042}, "sites": [["Ba", "1a", 0, 0, 0], ["Ba", "2g", 0, 0, 0.1835], ["Ba", "2g", 0, 0, 0.3641], ["Sr", "1d", 0.5, 0.5, 0.5], ["Mg", "2h", 0.5, 0.5, 0.0907], ["Mg", "2h", 0.5, 0.5, 0.2752]], "relaxed_in": "r²SCAN", "starting_structure": "a calculated one from the Alexandria database"}, "ground_state": {"method": "r²SCAN", "program": "our DFT code", "energy_above_hull_meV_per_atom": 27, "magnetic_order": "none"}, "run_times": {"this_property": ["Our DFT code, r²SCAN single point with Bader charges (10 atoms, 256 k-points): 29 s on 4 vCPUs (AMD EPYC)."]}}